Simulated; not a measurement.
{"series": "Exchange of X in TaX5 with H2O, in the gas", "what_changes": "the ligand X", "about": "These values are gathered from the members' own records, and the series may have further members that aren't given here. A pair of members is compared in the methods that have both. The methods disagree on it if two put it in opposite orders, each by more than any stated margin, and it's otherwise too close to tell if one is within that margin. Signs are counted likewise. A percentage is null where the mean size is within the margin. Agreement between methods doesn't show that they're right.", "quantities": [{"quantity": "the reaction's enthalpy at 298 K, in kJ/mol", "methods_and_checks": ["Single points, in Gaussian bases, on PBE0-D3(BJ) structures, with shared vibrational and spin–orbit terms. CCSD(T) is in a triple-zeta basis, with MP2's correction to quadruple zeta. A member may never have been made. The check that follows covers only the members that are marked as within it. On 30 measured exchange enthalpies (nearly all the mean, per ligand, of replacing all of a centre's halides, methyls or hydrides with HF or water), ωB97M-V is off by a mean of 5 kJ/mol (11%), and passes the marks that were set beforehand."], "members": [{"member": "TaH5 (X = H)", "ωB97M-V": -193.1, "PBE0-D3(BJ)": -190.7, "r²SCAN-D4": -204.4, "ωB97M(2)": -201.9, "CCSD(T)": -203.5}, {"member": "TaMe5 (X = Me)", "ωB97M-V": -171.0, "PBE0-D3(BJ)": -165.1, "r²SCAN-D4": -176.5, "ωB97M(2)": -174.4, "CCSD(T)": -175.5}, {"member": "TaEt5 (X = Et)", "ωB97M-V": -172.0, "PBE0-D3(BJ)": -168.9, "r²SCAN-D4": -182.0, "ωB97M(2)": -170.2, "CCSD(T)": -173.4}, {"member": "TaF5 (X = F)", "ωB97M-V": 24.5, "PBE0-D3(BJ)": 23.6, "r²SCAN-D4": 28.1, "ωB97M(2)": 23.7, "CCSD(T)": 23.6}, {"member": "TaCl5 (X = Cl)", "ωB97M-V": -10.7, "PBE0-D3(BJ)": -2.1, "r²SCAN-D4": -7.8, "ωB97M(2)": -7.9, "CCSD(T)": -9.3}, {"member": "TaBr5 (X = Br)", "ωB97M-V": -12.4, "PBE0-D3(BJ)": 0.6, "r²SCAN-D4": -8.7, "ωB97M(2)": -1.3, "CCSD(T)": -5.2}, {"member": "TaI5 (X = I)", "ωB97M-V": -21.6, "PBE0-D3(BJ)": -2.4, "r²SCAN-D4": -17.0, "ωB97M(2)": -0.9, "CCSD(T)": -5.4}, {"member": "Ta(NMe2)5 (X = NMe2, dimethylamido)", "ωB97M-V": -48.4, "PBE0-D3(BJ)": -46.8, "r²SCAN-D4": -52.0, "ωB97M(2)": -44.0}, {"member": "Ta(NEtMe)5 (X = NEtMe, ethylmethylamido)", "ωB97M-V": -49.2, "PBE0-D3(BJ)": -49.5, "r²SCAN-D4": -56.6, "ωB97M(2)": -44.6}, {"member": "Ta(NEt2)5 (X = NEt2, diethylamido)", "ωB97M-V": -55.6, "PBE0-D3(BJ)": -56.5, "r²SCAN-D4": -65.0, "ωB97M(2)": -53.2}, {"member": "Ta(OMe)5 (X = OMe, methoxo)", "ωB97M-V": 5.9, "PBE0-D3(BJ)": 5.1, "r²SCAN-D4": 4.7, "ωB97M(2)": 7.5, "CCSD(T)": 8.9}, {"member": "Ta(OEt)5 (X = OEt, ethoxo)", "ωB97M-V": 12.0, "PBE0-D3(BJ)": 11.5, "r²SCAN-D4": 10.7, "ωB97M(2)": 14.4, "CCSD(T)": 16.3}, {"member": "Ta(OtBu)5 (X = OtBu, tert-butoxo)", "ωB97M-V": 8.3, "PBE0-D3(BJ)": 4.9, "r²SCAN-D4": -0.4, "ωB97M(2)": 7.1}], "agreement": {"margin": 4.0, "all methods": {"on_each_member's_sign": {"agree": 9, "disagree": 0, "too_close_to_tell": 4}, "on_each_pair's_order": {"agree": 71, "disagree": 2, "too_close_to_tell": 5}}, "PBE0-D3(BJ) against ωB97M-V": {"on_each_member's_sign": {"agree": 10, "disagree": 0, "too_close_to_tell": 3}, "on_each_pair's_order": {"agree": 71, "disagree": 0, "too_close_to_tell": 7}, "mean_difference": 3.62, "mean_absolute_difference_as_percent_of_the_mean_size": 7.7, "mean_absolute_difference_in_changes_between_members_as_percent_of_their_mean_size": 8.4}, "r²SCAN-D4 against ωB97M-V": {"on_each_member's_sign": {"agree": 12, "disagree": 0, "too_close_to_tell": 1}, "on_each_pair's_order": {"agree": 73, "disagree": 0, "too_close_to_tell": 5}, "mean_difference": -3.35, "mean_absolute_difference_as_percent_of_the_mean_size": 9.3, "mean_absolute_difference_in_changes_between_members_as_percent_of_their_mean_size": 8.2}, "ωB97M(2) against ωB97M-V": {"on_each_member's_sign": {"agree": 11, "disagree": 0, "too_close_to_tell": 2}, "on_each_pair's_order": {"agree": 71, "disagree": 1, "too_close_to_tell": 6}, "mean_difference": 2.89, "mean_absolute_difference_as_percent_of_the_mean_size": 8.4, "mean_absolute_difference_in_changes_between_members_as_percent_of_their_mean_size": 9.0}, "CCSD(T) against ωB97M-V": {"on_each_member's_sign": {"agree": 9, "disagree": 0}, "on_each_pair's_order": {"agree": 32, "disagree": 0, "too_close_to_tell": 4}, "mean_difference": 1.66, "mean_absolute_difference_as_percent_of_the_mean_size": 7.9, "mean_absolute_difference_in_changes_between_members_as_percent_of_their_mean_size": 8.8}}}, {"quantity": "the saddle point's enthalpy over the separate reactants at 298 K, in kJ/mol", "methods_and_checks": ["Single points, in Gaussian bases, on PBE0-D3(BJ) structures, with shared vibrational and spin–orbit terms. CCSD(T) is in a triple-zeta basis, with MP2's correction to quadruple zeta. A member may never have been made. The check that follows covers only the members that are marked as within it. A check on 9 measured activation energies (of β-hydride elimination from alkyls of B, Al and Ga, and of the decay of SiH4, Si2H6 and GeH4) missed its marks, as only 5 gave a saddle in PBE0. With ωB97M-V added for such saddles, 9 of the same cases give one, and ωB97M-V is off by a mean of 10 kJ/mol (6.3%), and most on Si2H6, whose saddle lies under its products. Its changes between like molecules are 83% off, and too few are clear for a verdict. Any complex of the two reactants isn't calculated here. Where a Lewis acid meets a base such as NH3 or H2O, the barrier from their complex can be higher by 100 kJ/mol or more."], "members": [{"member": "TaH5 (X = H)", "note": "The saddle lies below the separate reactants, which first bind to each other.", "ωB97M-V": -39.6, "PBE0-D3(BJ)": -53.1, "r²SCAN-D4": -62.5, "ωB97M(2)": -48.3, "CCSD(T)": -45.5}, {"member": "TaMe5 (X = Me)", "ωB97M-V": 6.9, "PBE0-D3(BJ)": 5.5, "r²SCAN-D4": -2.6, "ωB97M(2)": 6.2, "CCSD(T)": 8.1}, {"member": "TaEt5 (X = Et)", "ωB97M-V": 13.5, "PBE0-D3(BJ)": 13.8, "r²SCAN-D4": 4.8, "ωB97M(2)": 16.1, "CCSD(T)": 16.6}, {"member": "TaF5 (X = F)", "note": "In enthalpy the saddle lies below the separate products, so parting those takes more than this barrier.", "ωB97M-V": 0.7, "PBE0-D3(BJ)": 2.3, "r²SCAN-D4": -5.0, "ωB97M(2)": 0.7, "CCSD(T)": 1.9}, {"member": "TaCl5 (X = Cl)", "ωB97M-V": 5.1, "PBE0-D3(BJ)": 5.3, "r²SCAN-D4": -3.6, "ωB97M(2)": 5.1, "CCSD(T)": 6.6}, {"member": "TaBr5 (X = Br)", "ωB97M-V": 9.3, "PBE0-D3(BJ)": 10.3, "r²SCAN-D4": 0.5, "ωB97M(2)": 13.0, "CCSD(T)": 10.8}, {"member": "TaI5 (X = I)", "ωB97M-V": 13.3, "PBE0-D3(BJ)": 14.1, "r²SCAN-D4": 3.4, "ωB97M(2)": 20.7, "CCSD(T)": 18.7}, {"member": "Ta(NMe2)5 (X = NMe2, dimethylamido)", "note": "The saddle lies below the separate reactants, which first bind to each other.", "ωB97M-V": -12.3, "PBE0-D3(BJ)": -12.8, "r²SCAN-D4": -17.7, "ωB97M(2)": -15.6}, {"member": "Ta(NEtMe)5 (X = NEtMe, ethylmethylamido)", "note": "The saddle lies below the separate reactants, which first bind to each other.", "ωB97M-V": -8.0, "PBE0-D3(BJ)": -6.3, "r²SCAN-D4": -15.4, "ωB97M(2)": -7.2}, {"member": "Ta(NEt2)5 (X = NEt2, diethylamido)", "note": "The saddle lies below the separate reactants, which first bind to each other.", "ωB97M-V": -0.2, "PBE0-D3(BJ)": 1.0, "r²SCAN-D4": -6.9, "ωB97M(2)": -0.9}, {"member": "Ta(OMe)5 (X = OMe, methoxo)", "note": "The saddle lies below the separate reactants, which first bind to each other. In enthalpy the saddle lies below the separate products, so parting those takes more than this barrier.", "ωB97M-V": -20.8, "PBE0-D3(BJ)": -22.1, "r²SCAN-D4": -29.8, "ωB97M(2)": -20.6, "CCSD(T)": -20.7}, {"member": "Ta(OEt)5 (X = OEt, ethoxo)", "note": "The saddle lies below the separate reactants, which first bind to each other. In enthalpy the saddle lies below the separate products, so parting those takes more than this barrier.", "ωB97M-V": -17.9, "PBE0-D3(BJ)": -18.4, "r²SCAN-D4": -25.3, "ωB97M(2)": -16.0}, {"member": "Ta(OtBu)5 (X = OtBu, tert-butoxo)", "note": "The saddle lies below the separate reactants, which first bind to each other. In enthalpy the saddle lies below the separate products, so parting those takes more than this barrier.", "ωB97M-V": -23.9, "PBE0-D3(BJ)": -23.0, "r²SCAN-D4": -30.8, "ωB97M(2)": -22.5}], "agreement": {"margin": 4.0, "all methods": {"on_each_member's_sign": {"agree": 7, "disagree": 0, "too_close_to_tell": 6}, "on_each_pair's_order": {"agree": 65, "disagree": 0, "too_close_to_tell": 13}}, "PBE0-D3(BJ) against ωB97M-V": {"on_each_member's_sign": {"agree": 11, "disagree": 0, "too_close_to_tell": 2}, "on_each_pair's_order": {"agree": 68, "disagree": 0, "too_close_to_tell": 10}, "mean_difference": -0.731, "mean_absolute_difference_as_percent_of_the_mean_size": 14.5, "mean_absolute_difference_in_changes_between_members_as_percent_of_their_mean_size": 16.7}, "r²SCAN-D4 against ωB97M-V": {"on_each_member's_sign": {"agree": 7, "disagree": 0, "too_close_to_tell": 6}, "on_each_pair's_order": {"agree": 67, "disagree": 0, "too_close_to_tell": 11}, "mean_difference": -9.0, "mean_absolute_difference_as_percent_of_the_mean_size": 68.2, "mean_absolute_difference_in_changes_between_members_as_percent_of_their_mean_size": 19.9}, "ωB97M(2) against ωB97M-V": {"on_each_member's_sign": {"agree": 11, "disagree": 0, "too_close_to_tell": 2}, "on_each_pair's_order": {"agree": 69, "disagree": 0, "too_close_to_tell": 9}, "mean_difference": 0.354, "mean_absolute_difference_as_percent_of_the_mean_size": 18.3, "mean_absolute_difference_in_changes_between_members_as_percent_of_their_mean_size": 21.0}, "CCSD(T) against ωB97M-V": {"on_each_member's_sign": {"agree": 7, "disagree": 0, "too_close_to_tell": 1}, "on_each_pair's_order": {"agree": 24, "disagree": 0, "too_close_to_tell": 4}, "mean_difference": 1.01, "mean_absolute_difference_as_percent_of_the_mean_size": 18.2, "mean_absolute_difference_in_changes_between_members_as_percent_of_their_mean_size": 16.7}}}]}